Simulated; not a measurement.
{"formula": "K2ZnSiO4", "space_group": "Pca2_1", "property": "relaxed structure and formation energy", "method": {"name": "r²SCAN", "program": "dft", "known_error": "On oxides and halides in our tests, it missed measured formation enthalpies by 0.07 eV per atom and volumes by 1% on average. Its competing phases and elements may have used any of our builds. Put on one zero, their energies agreed within 0.13 meV per atom in nine of ten, but about one magnetic run in fifty ended in another state."}, "notes": ["A learned potential took the relaxation's first steps, and DFT finished it. No distortion of lower symmetry was looked for, except any that an order of spins or orbitals brings, so the crystal may be unstable against one.", "The hull is built from a list of measured and predicted phases of these elements, in the same method. Most of those were relaxed by a learned potential and then loosely by DFT, which in a few left the potential's cell as it was.", "A label such as K1 counts that element's sites, in the structure's order.", "The formation energy is relative to bcc K, hcp Zn, diamond Si and O₂ molecules.", "Our list of phases has no other structure of this formula, so none was compared.", "The gap in r²SCAN is typically 20 to 30% too narrow, by our tests."], "values": {"formation_energy_eV_per_atom": -2.341, "energy_above_hull_meV_per_atom": 0, "cohesive_energy_eV_per_atom": 4.74, "band_gap_eV": 4.32, "gap_is_direct": false, "least_direct_gap_eV": 4.35, "density_g_per_cm3": 3.41, "volume_Å3_per_atom": 14.33, "magnetic_order": "none", "dimensions_of_bonding": 3, "is_polar": true, "nearest_neighbours_Å": {"Si–O": 1.63, "Zn–O": 1.94, "K–O": 2.61}, "neighbours": {"K1": "7 O at 2.65 to 3.28 Å, 1 Zn at 3.14 Å and 4 K at 3.26 to 3.39 Å [1 more O at 3.48 Å]", "K2": "6 O at 2.61 to 3.16 Å and 1 Si at 3.10 Å [1 more O at 3.28 Å]", "K3": "8 O at 2.78 to 3.17 Å [1 more O at 3.59 Å]", "K4": "8 O at 2.69 to 3.24 Å and 1 Si at 3.19 Å [1 more O at 3.45 Å]", "Zn1 and Zn2": "4 O at 1.94 to 1.97 Å [ZnO₄ tetrahedron, angles 106 to 115°]", "Si1 and Si2": "4 O at 1.63 to 1.64 Å [SiO₄ tetrahedron]", "O1, O2, O5 and O6": "1 Si at 1.63 to 1.64 Å, 1 Zn at 1.94 to 1.95 Å (Si–O–Zn 134 to 143°) and 4 K at 2.61 to 3.24 Å", "O3 and O4": "1 Si at 1.64 Å, 1 Zn at 1.95 to 1.97 Å (Si–O–Zn 132 to 136°) and 3 K at 2.63 to 2.82 Å", "O7": "1 Si at 1.64 Å, 1 Zn at 1.95 Å (Si–O–Zn 143°) and 4 K (3 at 2.68 to 2.92 and 1 at 3.28 Å)", "O8": "1 Si at 1.64 Å, 1 Zn at 1.96 Å (Si–O–Zn 138°) and 3 K (1 at 2.64, 1 at 2.96 and 1 at 3.01 Å)"}, "shortest_distances_of_other_pairs_Å": {"Zn–Si": 3.28}, "lowest_mixture_of_other_formulas": [{"formula": "K2SiO3", "space_group": "Cmce", "share_of_atoms": 0.75, "formation_energy_eV_per_atom": -2.538, "structure_is_by_analogy": true}, {"formula": "ZnO", "space_group": "P6_3mc", "share_of_atoms": 0.25, "formation_energy_eV_per_atom": -1.636, "structure_is_from": "the Materials Project"}], "energy_above_that_mixture_meV_per_atom": -29}, "structure": {"cell": {"a": 10.862, "b": 5.408, "c": 15.617}, "sites": [["K", "4a", 0.017, 0.0055, 0], ["K", "4a", 0.0153, 0.5059, 0.3761], ["K", "4a", 0.2345, 0.5548, 0.7524], ["K", "4a", 0.239, 0.0517, 0.6209], ["Zn", "4a", 0.0085, 0.5089, 0.1264], ["Zn", "4a", 0.2413, 0.0374, 0.8741], ["Si", "4a", 0.0072, 0.0107, 0.2491], ["Si", "4a", 0.2349, 0.533, 0.5026], ["O", "4a", 0.0127, 0.2824, 0.727], ["O", "4a", 0.0253, 0.8293, 0.6628], ["O", "4a", 0.0835, 0.9159, 0.829], ["O", "4a", 0.1051, 0.4071, 0.5341], ["O", "4a", 0.1497, 0.0732, 0.2766], ["O", "4a", 0.1756, 0.5666, 0.0859], ["O", "4a", 0.2042, 0.8036, 0.4609], ["O", "4a", 0.2036, 0.3516, 0.9304]], "relaxed_in": "r²SCAN", "before_relaxation": {"source": "a calculated one from the Materials Project", "space_group": "Pca2_1", "cell": {"a": 11.069, "b": 5.5, "c": 15.797}, "sites": [["K", "4a", 0.0144, 0.0016, 0], ["K", "4a", 0.0138, 0.5047, 0.3768], ["K", "4a", 0.2355, 0.5499, 0.7527], ["K", "4a", 0.2382, 0.0475, 0.6218], ["Zn", "4a", 0.0079, 0.5076, 0.1268], ["Zn", "4a", 0.2409, 0.0345, 0.8743], ["Si", "4a", 0.0075, 0.0097, 0.2489], ["Si", "4a", 0.2359, 0.532, 0.5024], ["O", "4a", 0.0132, 0.282, 0.7277], ["O", "4a", 0.022, 0.833, 0.6618], ["O", "4a", 0.084, 0.9132, 0.8276], ["O", "4a", 0.1079, 0.4067, 0.5354], ["O", "4a", 0.1487, 0.0708, 0.2772], ["O", "4a", 0.1737, 0.5683, 0.0846], ["O", "4a", 0.2035, 0.8009, 0.4609], ["O", "4a", 0.2043, 0.3516, 0.9296]]}}, "notes_on_the_results": {"notes": ["Through its 4 O, each Zn shares corners with 4 Si. Through its 4 O, each Si shares corners with 4 Zn. That count leaves out K.", "The K₂SiO₃ in the mixture lies 5 meV per atom below a measured form, which is in space group P2_1/c (COD 1530995).", "The relaxed crystal is itself among the listed phases, one from the Materials Project, and the Materials Project or the COD lists a sample in its space group.", "No moments survive from a start with parallel spins.", "The band gap is indirect, from the zone-boundary point k = (0, 0.5, 0) to Γ. The least direct gap lies at Γ. Here k is in the reciprocal axes of the conventional cell."]}, "run_times": {"relaxation_and_ground_state": ["The learned potential PET-MAD, first guess at the structure, which DFT may not use (64 atoms): 18 s on 4 vCPUs (AMD EPYC).", "r²SCAN single point, 2 runs (64 atoms): 1.9 min (12 k-points, spin-polarised) and 2.0 min (48 k-points) on 4 vCPUs (Intel Xeon).", "r²SCAN relaxation (64 atoms, 12 k-points, 5 steps): 5 s on one H100 GPU.", "r²SCAN single point with band energies, 2 runs (64 atoms, 12 k-points): 4 s (bands at 18 k-points) and 5 s (bands at 39 k-points) on one H100 GPU.", "r²SCAN single point with band energies (64 atoms, 12 k-points, bands at 10 k-points): 48 s on 4 vCPUs (AMD EPYC 9R45).", "Together these used 20 vCPU-minutes and 14 s of an H100."]}}